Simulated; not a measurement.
{"formula": "TlLaMgBr6", "space_group": "P-31c", "property": "Bader charges", "method": {"name": "r²SCAN+rVV10, with Bader's analysis of the density", "program": "our DFT code", "known_error": "In our tests on over 100 crystals, our DFT code's and VASP's mean charges of an element differed by 0.01 e in the median, and by about 0.3 e at most, in perchlorates, where our DFT code's match a calculation with all the electrons."}, "notes": ["A Bader charge is not an oxidation state: in a salt it's usually smaller, and in an alloy it also counts how the atoms share the space.", "Our own script averages the atoms' charges, and gives any maximum of the density on a bond between two like atoms of a non-metal or metalloid to those atoms.", "The values leave out spin–orbit coupling.", "The remaining notes are on the crystal's structure and ground state.", "Without spin–orbit coupling, the gap in r²SCAN+rVV10 of a halide of Tl or Pb is typically about 10% too narrow.", "With spin–orbit coupling a gap in r²SCAN+rVV10 is usually too narrow, so it needn't be nearer the real one than the gap without."], "values": {"mean_charges_e": {"Tl": 0.73, "La": 2.03, "Mg": 1.72, "Br": -0.74}, "mean_basin_volumes_Å3": {"Tl": 33.0, "La": 21.9, "Mg": 6.0, "Br": 41.5}}, "structure": {"cell": {"a": 7.318, "c": 13.644}, "sites": [["Tl", "2b", 0, 0, 0], ["La", "2c", "1/3", "2/3", 0.25], ["Mg", "2d", "2/3", "1/3", 0.25], ["Br", "12i", 0.0269, 0.3836, 0.6331]], "relaxed_in": "r²SCAN+rVV10", "starting_structure": "a calculated one from the Alexandria database"}, "ground_state": {"method": "r²SCAN+rVV10", "program": "our DFT code", "energy_above_hull_meV_per_atom": 81, "magnetic_order": "none"}, "notes_on_the_results": {"notes": ["The basins leave out 2% of the cell, where the density is under 0.001 electrons per bohr³."]}, "run_times": {"this_property": ["Our DFT code, r²SCAN+rVV10 single point with Bader charges (18 atoms, 75 k-points): 15 s on 16 vCPUs (Intel Xeon)."]}}